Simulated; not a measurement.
{"formula": "LaNi2In", "space_group": "Pmma", "property": "plasma frequency and Fermi velocity", "method": {"name": "r²SCAN", "program": "The DFT code and BoltzTraP2 26.3.1", "known_error": "In our tests on 28 metals, its plasma frequencies missed the measured ones by 13% in the median and were mostly too high, most of all in the magnets Fe and FeSn, at 1.7 and 2.6 times the measured."}, "notes": ["BoltzTraP2 interpolated the bands from 555 irreducible k-points. The sums over the Fermi surface are at 300 K, without spin–orbit coupling. The plasma frequency is Drude's, unscreened. All electrons are taken to have one mean free path λ, which isn't calculated. Correlations that make electrons heavier are left out."], "structure": {"cell": {"a": 5.264, "b": 4.108, "c": 7.153}, "sites": [["La", "2e", 0.25, 0, 0.2719], ["Ni", "2b", 0, 0.5, 0], ["Ni", "2e", 0.25, 0, 0.8942], ["In", "2f", 0.25, 0.5, 0.6645]], "relaxed_in": "r²SCAN", "starting_structure": "a calculated one from the Materials Project"}, "values": {"plasma_frequency_eV": 3.54, "rms_fermi_velocity_1e5_m_per_s": 4.28, "resistivity_times_mean_free_path_1e-16_ohm_m2": 18.1, "lowest_plasma_frequency_eV": 3.19, "highest_plasma_frequency_eV": 3.78, "resistivity_times_mean_free_path_along_best_axis_1e-16_ohm_m2": 16.3, "resistivity_times_mean_free_path_along_worst_axis_1e-16_ohm_m2": 21.1}, "ground_state": {"method": "r²SCAN", "program": "dft", "energy_above_hull_meV_per_atom": 4, "magnetic_order": "none"}, "notes_on_the_results": {"notes": ["The plasma frequency is 3.78 eV along b, 3.61 along a and 3.19 along c, with a root mean square of 3.54.", "The resistivity times λ is 16.3 × 10⁻¹⁶ Ω m² along b, 17.5 along a and 21.1 along c, with a harmonic mean of 18.1."]}, "run_times": {"this_property": ["r²SCAN single point with band energies (8 atoms, 280 k-points, bands at 96 k-points): 19 s on 4 vCPUs (AMD EPYC).", "r²SCAN single point with band energies, 4 runs (8 atoms, 280 k-points): from 9 s (bands at 236 k-points) to 25 s (bands at 320 k-points) on 16 vCPUs, summing to 64 s.", "BoltzTraP2, band interpolation and Boltzmann transport, 3 runs (8 atoms, 6 bands): from 3 s (96 irreducible k-points) to 4 s (555 irreducible k-points) on 4 vCPUs (Intel Xeon), summing to 10 s.", "Together these used 19 vCPU-minutes."]}}